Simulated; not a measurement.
{"formula": "TaV4Ru5", "space_group": "P4/mmm", "property": "plasma frequency and Fermi velocity", "method": {"name": "r²SCAN", "program": "The DFT code and BoltzTraP2 26.3.1", "known_error": "In our tests on 28 metals, its plasma frequencies missed the measured ones by 13% in the median and were mostly too high, most of all in the magnets Fe and FeSn, at 1.7 and 2.6 times the measured."}, "notes": ["BoltzTraP2 interpolated the bands from 952 irreducible k-points. The sums over the Fermi surface are at 300 K, without spin–orbit coupling. The plasma frequency is Drude's, unscreened. All electrons are taken to have one mean free path λ, which isn't calculated. Correlations that make electrons heavier are left out.", "These are the figures of the magnetic order that is given, and can change much with that order.", "The remaining notes are on the crystal's structure and ground state.", "r²SCAN can give a metal moments that are too large, or that the real one lacks, and can choose the wrong order."], "caution": "The crystal's structure or ground state is in some doubt; see the notes after the results.", "values": {"plasma_frequency_eV": 4.19, "rms_fermi_velocity_1e5_m_per_s": 3.2, "resistivity_times_mean_free_path_1e-16_ohm_m2": 10.4, "lowest_plasma_frequency_eV": 2.51, "highest_plasma_frequency_eV": 4.81, "resistivity_times_mean_free_path_along_best_axis_1e-16_ohm_m2": 7.99, "resistivity_times_mean_free_path_along_worst_axis_1e-16_ohm_m2": 25.5, "spin_polarisation_of_current_percent": 8}, "structure": {"cell": {"a": 2.953, "c": 15.914}, "sites": [["Ta", "1a", 0, 0, 0], ["V", "2g", 0, 0, 0.2095], ["V", "2g", 0, 0, 0.4039], ["Ru", "1d", 0.5, 0.5, 0.5], ["Ru", "2h", 0.5, 0.5, 0.1244], ["Ru", "2h", 0.5, 0.5, 0.3103]], "relaxed_in": "r²SCAN", "starting_structure": "a calculated one from the Alexandria database"}, "ground_state": {"method": "r²SCAN", "program": "dft", "energy_above_hull_meV_per_atom": 46, "magnetic_order": "ferromagnetic", "kind_of_order_is_decided_in_this_method": false}, "notes_on_the_results": {"notes": ["The plasma frequency is 4.81 eV in the ab plane and 2.51 along c, with a root mean square of 4.19.", "The resistivity times λ is 7.99 × 10⁻¹⁶ Ω m² in the ab plane and 25.5 along c, with a harmonic mean of 10.4.", "The mean plasma frequency is 3.08 eV for the majority spin and 2.83 eV for the minority spin, which add in squares. In these sums the two spins have 0.68 and 0.23 states per eV and atom, with root-mean-square velocities of 2.72 and 4.34 × 10⁵ m/s. With one relaxation time, the current's spin polarisation is 8%, in favour of the majority spin.", "The remaining notes are on the crystal's structure and ground state.", "The magnetic order is undecided, since the lowest states are too close to rank with confidence."]}, "run_times": {"this_property": ["r²SCAN single point with band energies, 8 runs (10 atoms, 676 k-points, spin-polarised): from 18 s (bands at 63 k-points) to 36 s (bands at 320 k-points) on 16 vCPUs (AMD EPYC), summing to 3.7 min.", "BoltzTraP2, band interpolation and Boltzmann transport, 4 runs (10 atoms): from 10 s (25 bands, 63 irreducible k-points) to 19 s (27 bands, 952 irreducible k-points) on 4 vCPUs (AMD EPYC), summing to 52 s.", "Together these used 62 vCPU-minutes."]}}